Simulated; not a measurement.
{"material": "amorphous Si₅₆C₃₁H₇O₆ at 2.171 g/cm³", "nominal_atomic_percent": {"C": 31.0, "H": 7.0, "O": 6.0, "Si": 56.0}, "how_its_cells_were_made": "Learned potentials (NEPs) cooled 6 melts of about 105 atoms (starting temperature 3100 to 3600 K) at 6.9 to 110 K/ps, at the stated density. Of several coolings of each, the amorphous one of lowest energy was annealed by the learned potential PET-MAD. The amorphous ones were 5 from the NEP fitted to PBEsol. VASP, in r²SCAN+rVV10 without spin, then relaxed each glass's atoms at 0 K. Springs hindered gas molecules from forming while it was hot, and O from bonding to C or H. The density is an input. So fast a quench leaves far more dangling bonds than a real film has, and the composition may really crystallise or unmix.", "remarks": ["Some of these results are doubtful; see the notes after them."], "cell": "Number 4 of 5. One cell's values scatter about the glass's.", "atoms_in_the_cell": {"C": 33, "H": 8, "O": 6, "Si": 59}, "structure": {"method": "A learned potential's quench, last relaxed in r²SCAN+rVV10 by our DFT code.", "cubic_cell_side_angstrom": 11.817, "positions_angstrom": {"C": [[0.5, 5.88, 8.39], [8.02, 5.14, 2.13], [8.49, 10.38, 10.13], [5.59, 2.0, 11.11], [9.85, 2.26, 4.71], [10.92, 0.61, 7.12], [10.31, 1.05, 10.14], [9.48, 3.46, 11.75], [7.06, 2.75, 6.14], [9.56, 11.14, 2.83], [10.4, 5.21, 4.18], [0.04, 0.22, 4.16], [0.73, 10.76, 9.08], [4.88, 7.12, 9.11], [11.65, 1.22, 1.09], [8.91, 7.65, 11.8], [7.75, 3.1, 9.24], [9.52, 5.6, 9.53], [0.81, 5.21, 5.63], [7.08, 5.4, 7.78], [10.03, 3.86, 7.2], [6.16, 8.75, 11.19], [8.06, 0.46, 7.99], [2.96, 8.87, 8.21], [6.94, 5.45, 10.94], [9.93, 6.79, 6.72], [10.69, 8.27, 9.4], [7.77, 8.12, 8.32], [5.76, 10.17, 8.44], [1.02, 2.21, 6.36], [4.67, 4.04, 9.02], [0.67, 3.16, 3.37], [10.96, 10.15, 11.75]], "H": [[0.17, 7.59, 4.26], [1.21, 8.67, 10.77], [4.6, 10.29, 5.91], [2.93, 4.21, 2.14], [2.89, 3.65, 4.75], [11.44, 3.59, 9.65], [11.4, 6.48, 11.36], [0.9, 4.18, 0.78]], "O": [[9.06, 11.46, 5.43], [0.44, 8.56, 7.03], [1.08, 5.85, 2.7], [5.56, 1.51, 8.19], [9.66, 9.97, 7.53], [1.55, 10.91, 6.41]], "Si": [[5.86, 5.52, 9.38], [10.8, 2.34, 6.43], [6.49, 5.27, 1.1], [5.87, 2.65, 9.38], [5.63, 2.98, 0.99], [1.95, 5.63, 7.1], [0.34, 1.49, 2.8], [4.26, 9.43, 11.28], [7.14, 7.17, 11.77], [8.51, 11.81, 1.42], [1.46, 4.34, 2.15], [7.99, 3.75, 7.5], [8.54, 1.46, 9.54], [1.64, 2.06, 8.32], [5.92, 10.48, 6.58], [9.91, 0.44, 4.26], [9.02, 3.67, 1.67], [5.55, 3.84, 5.42], [10.15, 6.94, 10.64], [9.68, 11.39, 11.14], [8.9, 7.52, 5.18], [8.52, 5.44, 3.86], [10.59, 3.51, 3.48], [0.04, 9.46, 10.26], [7.08, 11.24, 9.21], [6.18, 8.49, 9.25], [10.68, 5.2, 6.02], [2.95, 3.6, 9.81], [0.4, 11.25, 0.87], [3.7, 7.23, 7.54], [1.4, 9.76, 7.62], [1.94, 5.82, 9.6], [9.16, 9.19, 8.9], [4.1, 4.32, 7.23], [7.14, 8.37, 6.47], [2.36, 11.79, 9.39], [0.61, 0.38, 5.95], [6.65, 1.09, 6.98], [9.39, 11.49, 7.03], [1.45, 3.5, 5.08], [3.25, 7.8, 9.89], [10.63, 2.12, 11.65], [10.9, 4.64, 8.75], [9.62, 9.01, 0.89], [9.68, 9.24, 3.26], [8.57, 6.46, 8.11], [7.41, 2.01, 2.33], [7.47, 10.04, 11.65], [2.75, 11.56, 11.75], [6.83, 0.62, 11.11], [8.06, 2.93, 4.56], [5.95, 6.08, 6.42], [4.02, 10.21, 9.03], [0.24, 6.13, 4.08], [8.43, 4.38, 10.48], [11.6, 0.6, 8.85], [11.34, 7.47, 7.84], [3.77, 2.02, 11.72], [11.51, 10.58, 3.0]]}}, "density": {"method": "It's an input.", "g_per_cm3": 2.17}, "pressure": {"method": "The static pressure at that density, in r²SCAN+rVV10 by our DFT code.", "known_error": "It was within 1.5 GPa of VASP's in 19 films. It depends on the quench, and isn't a prediction of a deposited film's stress.", "gpa": -3.3}, "thermal_conductivity": {"method": "Calculated by the harmonic theory of Allen and Feldman, in r²SCAN+rVV10 without spin, by our plane-wave PAW DFT code. That relaxed the cell's atoms again at its volume, to 0.003 eV/Å, and found its force constants by perturbation theory, at 500 eV and the k-point (¼, ¼, ¼). They were interpolated to 4×4×4 wavevectors. The long-ranged forces of the Born charges are left out in this cell, where the filled and empty levels at that k-point, which may be a defect's, lie within 0.5 eV, and the levels there are smeared by 0.05 eV. A mode's diffusivity sums its couplings to the others by the heat flux, and we gave that sum's delta function a Gaussian's standard deviation of 1.4 meV, which is four spacings of the lower half of the modes. The modes have Bose–Einstein statistics, and the structure is frozen at every temperature. Anharmonicity, the long free paths of sound waves, any electrons' heat and a film's interfaces are left out.", "known_error": "It failed its check, and can read far too low. For 17 films of silicon nitride, silicon and carbon at room temperature, it gave a median 0.7 of the measured value, and 0.4 to 1.0 for eight in ten. It told them apart no better than one constant does. Hydrogenated silicon came out at a third of the measured value, and a bulk diamond-like carbon at under a tenth. Three carbon films read 0.8 to 1.5 at room temperature, and 0.4 to 0.9 at 100 K.", "cautions": ["Some of these results are doubtful; see the notes after them."], "at_300_k_w_per_m_k": 0.623, "along_x_y_and_z_at_300_k_w_per_m_k": [0.529, 0.78, 0.56], "by_temperature_w_per_m_k": {"100 K": 0.298, "150 K": 0.436, "200 K": 0.525, "250 K": 0.583, "300 K": 0.623, "400 K": 0.67, "500 K": 0.696, "600 K": 0.712}, "notes_on_the_results": {"cautions": ["In this cell, halving or doubling the Gaussian changes the value at 100 K by 13%."]}}, "notes_on_the_results": {"remarks": ["1 of the 6 melts ended with crystallites or stacked layers, and is left out.", "The cells that count have small voids, as 4% of their volume lies over 2.5 Å from any atom."]}, "run_times": ["r²SCAN+rVV10 relaxation, perturbation theory and Allen–Feldman sums in our DFT code (106 atoms): 667 s on 16 vCPUs (AMD EPYC)."]}